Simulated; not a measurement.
{"what": "The least recoil energy that knocks Si off a surface, as in sputtering and in the ion step of plasma atomic layer etching", "surface": "Si(111), with one Cl on each top Si atom", "kick": "It's given to the Si atom, along the outward normal.", "series": "Other records change the material, its ending, the modifier, its coverage, the kicked atoms or the angle.", "method": "Born–Oppenheimer molecular dynamics in plane-wave PAW DFT, with r²SCAN in VASP, a cutoff of 400 eV and no dipole correction. It has a shifted 2×2 mesh, Gaussian smearing of 0.08 eV, whose free energy it follows, and the PAW files Cl, H and Si.", "search": "The kicked atoms are given one common velocity, and the rest start still, at 0 K. Velocity Verlet moves them on VASP's forces, with no thermostat and a time step that keeps each move under about 0.1 Å. As bonds stretch, the electrons are solved again from spin-polarised starts, and a lower state is taken. A trial near the threshold then goes back to about where that state became the lower. The energy that it still gains is added to the outward motion of the kicked atoms and their ligands. A trial ends once the leading atom has turned back, or has come clear, with whatever it carries, by 2.5 Å more than the covalent radii's sum and at least 4 Å, or by 0.8 Å less once it's over the whole slab and pulled by under 0.2 eV/Å. One that does neither in 1.6 ps or 700 steps, or that nears the slab's next image, counts as not leaving. One that is clear counts as leaving if it has energy to spare. That is its kinetic energy along the normal, less the binding that remains and the numerical drift of the total energy, of which a hot molecule, or one with atoms that weren't kicked, is charged only its rise's share. The binding comes from the slab and the fragment calculated apart, each neutral and as it stands. Kicks are tried until one that takes it off and one that doesn't lie within 6%. That assumes that a stronger kick never does less, which can fail where the atom runs into others or can take them with it. Where that seemed likely, a weaker kick was tried too.", "limits": "This is one site and one direction, and counts only the first flight. What leaves is taken to be neutral, and the electrons stay in their lowest state that was found. Their total spin is free to change, which a real flight may be too quick for, and would then cost more. There are no vibrations, which would spread the threshold, and no spin–orbit coupling, which would lower it for a heavy open-shell atom. It isn't the ion energy at which sputtering begins, since an ion passes on only part of its energy, and that has to be turned outwards.", "check_against_measurements": "Three thresholds in r²SCAN were checked against electron-beam damage. A threshold's largest part is the energy to free an atom, which was checked by 24 elements' cohesive energies, without zero-point or spin–orbit terms. In r²SCAN those are a mean of 0.36 eV (6%) off, and the differences between elements 0.51 eV (25%), of which 94% have the right sign. The three thresholds meet the marks that were set beforehand, but those differences miss theirs, of 20%, so a comparison between elemental solids is rough. Si's own cohesive energy is 4.67 eV, 0.2% over its sublimation enthalpy at 298 K (CODATA, 1989). Its bonds to other elements weren't checked.", "slab": "Cl₉H₉Si₅₄, over 115 Å². The slab was cut from the bulk crystal, with 3 bilayers and an H-capped back. The lowest bilayer and its H are held. Its lattice is r²SCAN+rVV10's, from our DFT code. Its free atoms were relaxed in r²SCAN in VASP, to a largest force of 0.03 eV/Å.", "threshold_in_r²SCAN": {"eV": 13.6, "between_eV": [13.5, 14.1], "found": "where the spare energy vanishes, by interpolation", "the_Si_leaves_just_above_it_as": "Si", "ratio_to_the_frozen_removal_energy": 1.52}, "the_kicked_atoms": {"about": "In r²SCAN, before the kick. Bonds are judged by distance, up to 1.25 times the covalent radii's sum, but none is counted between a compound's cations, and only one for an H on a non-metal.", "kicked_mass_Da": 28.1, "depth_of_the_Si_under_the_highest_atom_Å": 2.83, "bonds_to_the_rest_Å": {"Si–Si": [2.35, 2.35, 2.35, 2.35]}, "in_the_way": "Going straight, a kicked Si would pass 2.22 Å from Cl 63. They're 3.60 Å apart at rest, and their covalent radii sum to 2.13.", "the_slab's_gap_on_these_k_points_eV": 1.36}, "frozen_removal_energy": {"about": "The energy to take the kicked atoms far away with every atom frozen, theirs and the slab's, as single points on the r²SCAN structure. The slab and the free atoms are each neutral, and each the lowest that a few starting spins led to. The other methods start from r²SCAN's electronic states, and only rVV10 has long-range dispersion. Nothing relaxes, so it's more than a desorption energy.", "eV": {"r²SCAN": 8.93, "r²SCAN+rVV10": 9.1, "PBEsol": 8.88, "RPBE": 8.02, "HSE06": 9.19}, "the_methods": "agree that it costs energy", "spread_eV": 1.17, "spread_%_of_r²SCAN's": 13.1, "moments_in_r²SCAN_μB": {"free Si": 2, "the slab that is left": 1.0}, "note": "A level of the slab's is partly filled, by the smearing or at only some k-points, so its moment isn't an isolated vacancy's."}, "trials_in_r²SCAN": [{"kick_eV": 12.8, "outcome": "the Si turned back", "after_fs": 212, "steps_calculated": 87, "highest_rise_Å": 5.93, "gained_by_changes_of_spin_state_eV": 0.02, "drift_of_the_total_energy_%_of_the_kick": 0.5}, {"kick_eV": 13.5, "outcome": "Si comes clear, but would fall back", "after_fs": 186, "steps_calculated": 84, "highest_rise_Å": 6.93, "kinetic_energy_along_the_normal_eV": 0.24, "binding_that_remains_eV": 0.17, "spare_eV": -0.05, "gained_by_changes_of_spin_state_eV": 0.02, "drift_of_the_total_energy_%_of_the_kick": 0.9}, {"kick_eV": 14.1, "outcome": "Si leaves", "after_fs": 128, "steps_calculated": 73, "highest_rise_Å": 6.47, "kinetic_energy_along_the_normal_eV": 0.79, "binding_that_remains_eV": 0.2, "spare_eV": 0.47, "gained_by_changes_of_spin_state_eV": 0.02, "drift_of_the_total_energy_%_of_the_kick": 0.8}, {"kick_eV": 14.93, "outcome": "Si leaves", "after_fs": 117, "steps_calculated": 75, "highest_rise_Å": 6.68, "kinetic_energy_along_the_normal_eV": 1.48, "binding_that_remains_eV": 0.25, "spare_eV": 1.14, "gained_by_changes_of_spin_state_eV": 0.02, "drift_of_the_total_energy_%_of_the_kick": 0.6}, {"kick_eV": 16.0, "outcome": "Si leaves", "after_fs": 108, "steps_calculated": 77, "highest_rise_Å": 6.88, "kinetic_energy_along_the_normal_eV": 2.52, "binding_that_remains_eV": 0.27, "spare_eV": 2.18, "gained_by_changes_of_spin_state_eV": 0.03, "drift_of_the_total_energy_%_of_the_kick": 0.4}], "the_slowest_flight_that_left": {"about": "In r²SCAN, after the kick of 14.1 eV. The rise, the kinetic energy and the pull are along the normal, for the centre of mass of the kicked atoms with any ligands that hung on them, less any that have broken away. Their moment is that within the PAW spheres, which hold only part of it.", "columns": ["fs", "rise_Å", "kinetic_energy_eV", "the_cell's_potential_energy_eV", "pull_back_eV_per_Å", "moment_μB"], "rows": [[5.56, 0.54, 12.85, 1.25, 3.52, 0.0], [11.5, 1.07, 11.01, 3.02, 3.23, 0.0], [16.82, 1.52, 9.45, 4.48, 4.06, 0.0], [23.93, 2.05, 6.99, 6.59, 4.05, 0.18], [32.14, 2.59, 5.53, 7.53, 2.0, 0.09], [39.62, 3.04, 4.97, 7.73, 0.94, 0.02], [49.03, 3.57, 4.58, 7.97, 0.68, 0.03], [57.19, 4.02, 4.14, 8.64, 1.32, 0.02], [67.77, 4.56, 3.25, 9.97, 2.0, 0.14], [80.15, 5.09, 2.17, 11.35, 1.67, 0.26], [92.57, 5.53, 1.54, 11.88, 1.36, 0.34], [110.62, 6.05, 0.96, 11.27, 0.69, 0.46]], "hardest_pull_eV_per_Å": 5.05, "at_a_rise_of_Å": 1.97, "as_Si_comes_clear": {"angle_from_the_normal_deg": 19, "kinetic_energy_of_its_sideways_motion_eV": 0.09, "kinetic_energy_of_the_slab_eV": 2.11, "largest_move_of_an_atom_of_the_slab_Å": 0.7}}, "least_energy_of_a_particle_that_could_give_the_kick": {"about": "By the kinematics of one elastic head-on collision, from the r²SCAN threshold. They hold only for one direct hit from behind the atom, as by an electron that has crossed a thin foil, and aren't thresholds for a plasma's ions.", "an_ion_eV": {"He": 31.0, "Ne": 13.9, "Ar": 14.0, "Kr": 18.0, "Xe": 23.4}, "an_electron_keV": 151.0}, "tests_of_the_method": {"The frozen removal energy in r²SCAN on a Γ-centred 3×3 mesh": {"eV": 8.91, "difference_eV": -0.02, "difference_%": -0.2}, "The whole search in PBEsol, on the slab relaxed in it at the same lattice": {"eV": 14.01, "difference_eV": 0.45, "difference_%": 3.3, "between_eV": [13.9, 14.66]}, "The whole search in RPBE, on the slab relaxed in it at the same lattice": {"eV": 14.08, "difference_eV": 0.52, "difference_%": 3.8, "between_eV": [13.9, 14.66]}}, "structure": {"about": "In Å, with atoms counted from 0.", "cell": [[11.531, 0.0, 0.0], [-5.766, 9.986, 0.0], [0.0, 0.0, 24.6]], "symbols": ["Si", "Si", "Si", "Si", "Si", "Si", "Si", "Si", "Si", "Si", "Si", "Si", "Si", "Si", "Si", "Si", "Si", "Si", "Si", "Si", "Si", "Si", "Si", "Si", "Si", "Si", "Si", "Si", "Si", "Si", "Si", "Si", "Si", "Si", "Si", "Si", "Si", "Si", "Si", "Si", "Si", "Si", "Si", "Si", "Si", "Si", "Si", "Si", "Si", "Si", "Si", "Si", "Si", "Si", "H", "H", "H", "H", "H", "H", "H", "H", "H", "Cl", "Cl", "Cl", "Cl", "Cl", "Cl", "Cl", "Cl", "Cl"], "positions": [[1.922, 7.767, 3.495], [5.766, 1.11, 3.495], [3.844, 4.438, 3.495], [5.766, 7.767, 3.495], [9.609, 1.11, 3.495], [7.687, 4.438, 3.495], [-1.922, 7.767, 3.495], [1.922, 1.11, 3.495], [0.0, 4.438, 3.495], [0.0, 6.658, 4.28], [3.844, 0.0, 4.28], [1.922, 3.329, 4.28], [3.844, 6.658, 4.28], [7.687, 0.0, 4.28], [5.766, 3.329, 4.28], [-3.844, 6.658, 4.28], [0.0, 0.0, 4.28], [-1.922, 3.329, 4.28], [3.844, 6.658, 6.628], [7.688, 0.0, 6.628], [5.766, 3.329, 6.628], [-3.843, 6.658, 6.628], [0.0, 0.0, 6.628], [-1.922, 3.329, 6.628], [0.0, 6.658, 6.628], [3.844, 0.0, 6.628], [1.922, 3.329, 6.628], [1.923, 5.548, 7.415], [0.001, 8.876, 7.415], [3.844, 2.219, 7.415], [5.766, 5.548, 7.415], [3.844, 8.876, 7.415], [7.688, 2.219, 7.415], [-1.921, 5.548, 7.415], [-3.843, 8.876, 7.415], [0.001, 2.219, 7.415], [5.766, 5.548, 9.77], [3.844, 8.877, 9.77], [7.688, 2.22, 9.77], [-1.921, 5.548, 9.77], [-3.843, 8.877, 9.77], [0.001, 2.22, 9.77], [1.922, 5.548, 9.77], [0.0, 8.877, 9.77], [3.844, 2.219, 9.77], [3.845, 4.438, 10.541], [1.923, 7.767, 10.541], [5.767, 1.11, 10.541], [7.688, 4.438, 10.541], [5.766, 7.767, 10.541], [9.61, 1.11, 10.541], [0.001, 4.438, 10.54], [-1.921, 7.767, 10.541], [1.923, 1.11, 10.541], [1.922, 7.767, 2.0], [5.765, 1.11, 2.0], [3.843, 4.438, 2.0], [5.765, 7.767, 2.0], [9.609, 1.11, 2.0], [7.687, 4.438, 2.0], [-1.922, 7.767, 2.0], [1.922, 1.11, 2.0], [0.0, 4.438, 2.0], [3.846, 4.438, 12.603], [1.924, 7.768, 12.602], [5.767, 1.11, 12.602], [7.689, 4.438, 12.603], [5.766, 7.767, 12.603], [9.61, 1.109, 12.602], [0.002, 4.438, 12.602], [-1.92, 7.767, 12.603], [1.924, 1.109, 12.602]], "held_atoms": [0, 1, 2, 3, 4, 5, 6, 7, 8, 9, 10, 11, 12, 13, 14, 15, 16, 17, 54, 55, 56, 57, 58, 59, 60, 61, 62], "kicked_atoms": [36], "direction_of_the_kick": [0, 0, 1], "moves_of_over_0.2_Å_by_the_end_of_the_trial_at_14.1_eV": {"Si 30": [-0.02, 0.01, 0.41], "Si 36": [-0.29, 0.16, 6.47], "Si 37": [0.13, -0.16, 0.1], "Si 38": [-0.1, 0.16, 0.08], "Si 39": [-0.19, 0.0, 0.08], "Si 40": [-0.14, -0.13, 0.1], "Si 42": [0.2, -0.04, 0.1], "Si 44": [0.04, 0.19, 0.11], "Si 45": [0.49, 0.2, 0.45], "Si 48": [-0.32, 0.19, 0.49], "Si 49": [0.08, -0.52, 0.46], "Cl 63": [-0.09, -0.04, 0.42], "Cl 66": [0.19, -0.11, 0.13], "Cl 67": [-0.01, 0.1, 0.41]}}, "run_times": ["r²SCAN relaxation in VASP (72 atoms): 329 s on 32 vCPUs (AMD EPYC).", "single point in VASP (r²SCAN), 8 runs (71 to 72 atoms): 76 to 559 s each on 32 vCPUs (AMD EPYC, Intel Xeon).", "single points of a free atom or molecule in VASP, in several spin states (r²SCAN) (1 atoms): 33 s on 16 vCPUs (AMD EPYC).", "a leg of a r²SCAN trajectory in VASP, 12 runs (72 atoms): 1,390 to 5,311 s each on 32 vCPUs (AMD EPYC, Intel Xeon).", "PBEsol relaxation in VASP (72 atoms): 109 s on 32 vCPUs (AMD EPYC).", "a leg of a PBEsol trajectory in VASP, 3 runs (72 atoms): 1,249 to 4,546 s each on 32 vCPUs (AMD EPYC, Intel Xeon).", "single point in VASP (PBEsol), 2 runs (71 atoms): 190 to 248 s each on 32 vCPUs (AMD EPYC).", "single points of a free atom or molecule in VASP, in several spin states (PBEsol) (1 atoms): 12 s on 16 vCPUs (Intel Xeon).", "RPBE relaxation in VASP (72 atoms): 256 s on 32 vCPUs (AMD EPYC).", "a leg of a RPBE trajectory in VASP, 4 runs (72 atoms): 896 to 4,582 s each on 32 vCPUs (AMD EPYC, Intel Xeon).", "single point in VASP (RPBE), 2 runs (71 atoms): 179 to 231 s each on 32 vCPUs (AMD EPYC, Intel Xeon).", "single points of a free atom or molecule in VASP, in several spin states (RPBE) (1 atoms): 16 s on 16 vCPUs (AMD EPYC).", "single points in VASP (r²SCAN, r²SCAN+rVV10, PBEsol, RPBE), 2 runs (71 to 72 atoms): 174 to 665 s each on 32 vCPUs (AMD EPYC).", "single points of a free atom or molecule in VASP, in several spin states (r²SCAN, r²SCAN+rVV10, PBEsol, RPBE) (1 atoms): 51 s on 16 vCPUs (AMD EPYC).", "r²SCAN single point in VASP, with Bader's charges by critic2 (72 atoms): 129 s on 32 vCPUs (AMD EPYC).", "single points in VASP (r²SCAN, HSE06), 2 runs (71 to 72 atoms): 853 to 1,274 s each on 32 vCPUs (AMD EPYC, Intel Xeon).", "single points of a free atom or molecule in VASP, in several spin states (r²SCAN, HSE06) (1 atoms): 46 s on 16 vCPUs (AMD EPYC)."]}